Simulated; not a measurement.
{"formula": "Sc5AgAu4", "space_group": "P4/mmm", "property": "optical response and colour of a metal", "method": {"name": "r²SCAN", "program": "dft", "known_error": "In our tests on 21 metals, its reflectance near 633 nm missed the measured one by 4 percentage points in the median, but by 19 to 28 in copper, TiN and AuAl₂, and in an earlier test by 38 in VN."}, "notes": ["The spectrum is that of independent particles, without local fields or spin–orbit coupling. The free electrons' damping isn't calculated, but taken as 0.1 eV. The transitions between bands are smeared by 0.1 eV, and their lifetimes, which would smooth peaks and dips, are left out.", "A reflectance is a flat surface's at normal incidence, and the colour is that of its mirror reflection in daylight. They and ε are means over polarisations. The film is free-standing and has that mean ε, and the sunlight is AM1.5G. The sphere is far smaller than the wavelength, and a value for a range is a mean over photon energy. The dip is the lowest clear local minimum from 390 to 750 nm, and its place is only rough.", "r²SCAN puts the filled d bands of Au too high, so any transitions from them begin too low, in a true metal by some tenths of an eV.", "The lowest plasmon is taken as the first energy at which ε₁ rises through zero with an ε₂ under 2, or under 5 if that zero is sharp. The strongest peak of energy loss can lie far higher. Over 8 eV ε₁ often grazes zero, so the plasmon can be many eV wide, and another zero could have counted. Its energy hasn't been tested against measurement."], "structure": {"cell": {"a": 3.391, "c": 16.943}, "sites": [["Sc", "1a", 0, 0, 0], ["Sc", "2g", 0, 0, 0.199], ["Sc", "2g", 0, 0, 0.3973], ["Ag", "1d", 0.5, 0.5, 0.5], ["Au", "2h", 0.5, 0.5, 0.1005], ["Au", "2h", 0.5, 0.5, 0.3]], "relaxed_in": "r²SCAN", "starting_structure": "a calculated one from the Alexandria database"}, "values": {"unscreened_plasma_energy_of_free_electrons_eV": 5.32, "least_unscreened_plasma_energy_over_polarisations_eV": 4.7, "polarisation_of_plasmon_and_onset": "across c", "lowest_plasmon_eV": 11.87, "interband_onset_eV": null, "reflectance_percent": {"450 nm": 30, "550 nm": 28, "633 nm": 48, "650 nm": 51}, "permittivity_at_633_nm": {"ε1": -3.0, "ε2": 5.6}, "dip_in_reflectance": {"wavelength_nm": 510, "reflectance_percent": 25}, "interband_ε2": {"0.5 eV": 68, "0.75 eV": 24, "1 eV": 9.0, "1.25 eV": 5.5, "1.5 eV": 5.9, "2 eV": 5.0, "3 eV": 7.5, "5 eV": 6.9}, "plasmonic_quality_−ε1/ε2_at_633_nm": 0.53, "colour_CIELAB": {"L*": 63, "a*": 17, "b*": 4, "C*": 17}, "sunlight_absorbed_by_an_opaque_piece_percent": 41, "daylight_through_a_10_nm_film_percent": 60, "width_of_hyperbolic_range_eV": 0.0, "absorption_of_a_small_sphere_in_water_um2_per_um3": {"400 to 700 nm": 26, "700 to 1350 nm": 9.7}, "mean_interband_ε2_from_800_to_2500_nm": 18}, "ground_state": {"method": "r²SCAN", "program": "dft", "energy_above_hull_meV_per_atom": 11, "magnetic_order": "none"}, "notes_on_the_results": {"notes": ["The free electrons' plasma energy is 5.32 eV (5.6 across c and 4.7 along c). The plasmon is given for light polarised across c, where the crystal conducts best. That polarisation's ε₁ first rises through zero at 2.21 eV, but with an ε₂ of 4.9 that is too damped to count as a plasmon. With such a loss a zero counts only if its width is under a fifth of its energy, and this one's width is 0.89 eV. The lowest zero that is sharp, or has little loss, is the plasmon at 11.87 eV.", "Up to 8 eV, the mean ε₂ of the transitions between bands has a local peak of 15 at 5.7 eV. For light polarised across c, the ε₂ of the transitions between bands is already over 1 at 0.3 eV, the lowest energy that is looked at, so no onset is given. A clear window, in which it stays under 1 just above the plasmon, is looked for only where the plasmon lies under 5 eV.", "Between 0.5 and 5 eV, a small sphere of it in water absorbs with its most prominent peak at 2.02 eV, where its cross-section for each volume is 38 μm² per μm³ and ε is −2.2 + 5.3i. The sphere's plasmon needs ε₁ near −3.5 and a small ε₂."]}, "run_times": {"this_property": ["r²SCAN single point with independent-particle optics (10 atoms, 324 k-points, 162-point k-mesh for the optics, 162 bands, k·p interpolation between the k-points): 1.8 min on 4 vCPUs (AMD EPYC)."]}}